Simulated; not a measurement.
{"step": "CH2OH* → HCHO* + H*", "face": "CoSi₂(111)", "about": "Part of a network of reactions for the thermal atomic layer deposition of CoSi2 on itself. The slab was cut from the crystal at rev-vdW-DF2's lattice (a = 5.349 Å), and is 10.7 Å thick, with its lowest 50% of atoms held and Si outermost. In rev-vdW-DF2 it had the lowest surface energy of 18 endings of 9 low-index faces that aren't polar, each in its smallest cell, at chemical potentials midway between those of the film's equilibria with its two neighbouring solids. In rev-vdW-DF2's tests of this slab with Cl, CO and an adatom, a finer k-mesh than the energies' moved an energy of adsorption by up to 0.02 eV (1.6%), a wider cell (where the site was the same) by 0.01 eV (1.2%), and more held layers by 0.09 eV (7.5%), where the percentages are of those energies' mean size.", "method": "Plane-wave PAW DFT in our DFT code. rev-vdW-DF2 made the structures and vibrations, from starts that learned potentials proposed, and r²SCAN+rVV10, optB88-vdW and RPBE are single points on those structures. optB88-vdW is close kin to rev-vdW-DF2, so their agreement shows little, and RPBE has no dispersion, so it binds large fragments too weakly. A star marks what is adsorbed. Each fragment is alone in its cell on a clean face, where a film that grows is crowded and rough. Energies are electronic, with no zero-point energy unless they say so. The slab is Co36Si72, with its lowest 54 atoms held, in a cell of 1.12 nm² by 27.5 Å, with a dipole correction. Its k-mesh is 2×2 shifted for structures and 3×3 shifted for energies, which are extrapolated from a Gaussian smearing of 0.2 eV. Each energy had a search for lower electronic states. rev-vdW-DF2's also tested for a magnet, and the other methods have spin only where it found one. Wavenumbers are with the slab held still, so by the reduced mass the stretch of a bond to one of its atoms is too low, by up to about half where that atom is much the lighter. Reactants and products are each at their lowest found, and apart, from runs that aren't among those timed here. Atoms count as bonded within 1.22 times the sum of their covalent radii plus 0.1 Å, and hollows of different stacking aren't told apart.", "search": "The learned potential PET-MAD began 18 scans and 40 guesses with the bonds half made, and refined the lowest, which it also tried at 24 other places. Another learned potential climbed from 32 copies of the lowest tops. DFT tried 2 of the lowest paths, and a lower one may exist. Moves between sites and conformers are taken to be faster than the step. One calculator jumped between all these structures, which is the likely cause of any warning on its trajectory's energy.", "known_errors": ["Against 15 barriers of small molecules on Ru, Rh, Ir and NiAl, derived from measurements (three are those of functionals that match molecular beams, one of them RPBE), the mean absolute error was 0.41 eV (46% of the mean size) in rev-vdW-DF2, 0.50 (55%) in r²SCAN+rVV10, 0.35 (39%) in optB88-vdW and 0.16 (18%) in RPBE. On average rev-vdW-DF2 put the 7 from the gas 0.56 eV (77%) too low, the 5 splittings on the surface 0.29 eV (31%) too low and the 3 recombinations 0.28 eV (22%) too high. In rev-vdW-DF2, 29 differences between them of over 0.2 eV (0.87 on average) were 58% off, and 86% had the right sign. So rev-vdW-DF2 missed our pass mark (0.2 eV and 25%, with differences under 50% off and 85% right in sign). RPBE met it. Trends between faces are barely tested. No measured case had a halogen, a precursor or a large ligand, or was on Mo or a silicide.", "A random 162 steps were searched again on PET-MAD alone, about three times as hard and from another seed. In rev-vdW-DF2 its top was over 0.1 eV lower (about 14% of a typical barrier) in 24, and that much higher in 11. Only 10 of the lower ones were converged saddles that lead to the products, and those were at most 0.5 eV lower.", "As a test of the program alone, VASP made r²SCAN+rVV10 single points on the same structures for 1099 steps of smaller fragments without spin. Its barriers differed from our DFT code's by a mean 0.004 eV (0.6% of their mean size), and by at most 0.03."], "outcome": "The top is a saddle that was converged on DFT's forces, with a negative curvature along its mode. DFT relaxations from its two sides gave the structures before and after it. Those could stop at 0.05 eV/Å, so either may be a shelf and no true minimum.", "top_above_the_reactants_eV": {"rev-vdW-DF2": 0.77, "r²SCAN+rVV10": 0.73, "optB88-vdW": 0.89, "RPBE": 0.96, "range": "0.23 eV, 27% of their mean size (0.16 eV without RPBE)"}, "reaction_energy_eV": {"rev-vdW-DF2": -0.39, "r²SCAN+rVV10": -0.54, "optB88-vdW": -0.38, "RPBE": -0.15, "range": "0.39 eV, 107% of their mean size (0.16 eV without RPBE)", "signs": "agree"}, "rates": {"about": "By transition-state theory, at kT/h over the highest in free energy of the top and the two sides, with no tunnelling, diffusion or count of equivalent paths. Where two fragments meet, a constant is per site, and is to be multiplied by both coverages. The adsorbate's atoms vibrate harmonically on a rigid slab, with imaginary modes and those under 50 cm⁻¹ raised to that, which understates the entropy of what is loosely bound.", "°C": [200, 300, 400], "forward": {"rev-vdW-DF2_zero_point_change_to_the_top_eV": -0.19, "rev-vdW-DF2_prefactor_over_the_top_at_300_°C_per_s": "1.2e+12", "log10_rate_constant_per_s": {"rev-vdW-DF2": [5.8, 6.9, 7.7], "r²SCAN+rVV10": [6.3, 7.3, 8.0], "optB88-vdW": [4.5, 5.9, 6.8], "RPBE": [3.8, 5.3, 6.3], "range": [2.5, 2.0, 1.7], "range_without_RPBE": [1.8, 1.4, 1.2]}}, "backward": {"rev-vdW-DF2_zero_point_change_to_the_top_eV": -0.07, "rev-vdW-DF2_prefactor_over_the_top_at_300_°C_per_s": "2.1e+13", "log10_rate_constant_per_s": {"rev-vdW-DF2": [1.7, 3.8, 5.2], "r²SCAN+rVV10": [0.5, 2.8, 4.4], "optB88-vdW": [0.5, 2.8, 4.4], "RPBE": [2.2, 4.2, 5.6], "range": [1.7, 1.4, 1.2], "range_without_RPBE": [1.2, 1.0, 0.8]}}}, "in_rev-vdW-DF2": {"apart": {"CH2OH*": "C to 1 Si", "HCHO*": "C to 1 Si; O to 1 Co and 1 Si", "H*": "H to 1 Co and 1 Si"}, "along_the_path": {"before": {"eV_against_the_top_on_the_structures_mesh": -0.54, "parting_O4–H5_Å": 0.98, "bonded": "C to 1 Co and 1 Si; O to 1 Si"}, "top": {"eV_against_the_top_on_the_structures_mesh": 0.0, "parting_O4–H5_Å": 1.31, "bonded": "C to 1 Co and 1 Si; O to 1 Si"}, "after": {"eV_against_the_top_on_the_structures_mesh": -1.13, "parting_O4–H5_Å": 2.99, "bonded": "C to 1 Co and 1 Si; O to 1 Si; H to 1 Co and 1 Si"}}, "at_the_top": {"bonds_to_the_slab_Å": {"C1–Co(s)": [2.1], "C1–Si(s)": [2.32], "O4–Si(s)": [1.78]}, "own_bonds_Å": {"C1–H2": 1.1, "C1–H3": 1.1, "C1–O4": 1.5}, "bader_charge_e": -0.74, "bader_charges_e": {"C1": 0.1, "H2": 0.03, "H3": 0.05, "O4": -1.15, "H5": 0.24}, "work_function_eV": {"clean": 5.15, "with_it": 4.94}, "d_band_centre_of_the_bonded_atoms_when_clean_eV": -1.26, "largest_move_of_a_slab_atom_Å": 0.23, "wavenumbers_cm-1": "1343i 122 151 200 403 518 669 761 907 1058 1159 1191 1387 2951 3020", "structure_Å": "C1 0.00 0.00 1.53; H2 -0.05 0.97 2.05; H3 0.63 -0.69 2.10; O4 -1.38 -0.59 1.62; H5 -2.28 0.13 1.01; Co(s) 0.67 0.04 -0.46; Si(s) -1.23 -1.15 -0.06"}}, "run_times": ["a search for a fragment's poses with the learned potential PET-MAD (113 atoms): 272 s on 16 vCPUs (AMD EPYC).", "a search for a step's saddles with the learned potential PET-MAD (113 atoms): 1,584 s on 16 vCPUs (AMD EPYC).", "rev-vdW-DF2 search for a saddle and its ends in our DFT code, with the learned potential PET-MAD choosing the steps (113 atoms): 740 s on 16 vCPUs (AMD EPYC).", "rev-vdW-DF2 relaxation of a slab in our DFT code (108 atoms): 32 s on 16 vCPUs (AMD EPYC).", "rev-vdW-DF2 single point on a slab in our DFT code, with a search for lower electronic states, 3 runs (108 to 113 atoms): 19 to 442 s each on 16 vCPUs (AMD EPYC).", "r²SCAN+rVV10 single point on a slab in our DFT code, with a search for lower electronic states, 2 runs (108 to 113 atoms): 115 to 220 s each on 16 vCPUs (AMD EPYC).", "optB88-vdW single point on a slab in our DFT code, with a search for lower electronic states, 2 runs (108 to 113 atoms): 45 to 68 s each on 16 vCPUs (AMD EPYC).", "RPBE single point on a slab in our DFT code, with a search for lower electronic states, 2 runs (108 to 113 atoms): 34 to 58 s each on 16 vCPUs (AMD EPYC).", "searches for saddles and their ends with a learned potential, and not DFT (113 atoms): 13 s on one shared H100.", "rev-vdW-DF2 force constants of an adsorbate by finite differences in our DFT code (113 atoms): 587 s on 16 vCPUs (AMD EPYC)."]}